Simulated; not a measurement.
{"material": "amorphous In₂Ti₂O₇ on GaN", "family": "amorphous insulators on GaN and silicon carbide", "design": {"channel": "GaN", "host": "Ti", "guest": "In", "share": 0.5, "nitrogen": 0}, "what": "one cell of amorphous In₂Ti₂O₇", "formula": "In20Ti20O70", "method": "Quenched from the melt with the learned potential PET-MAD, which also gave the vibrations, and relaxed with its cell in r²SCAN (our DFT code). The gap with vibrations is from one snapshot, so its difference from the gap at rest is noisy. A gap is at Γ. It passes over one filled level for every 20 anions, and up to as many empty ones that are spread over fewer than ten atoms. The optical permittivity is from r²SCAN in VASP.", "check_against_measurements": {"summary": "Barriers for holes were compared with 18 photoemission values from three groups, mostly of simple oxides on GaN. A change of insulator within one group's values was 0.63 eV off, against 1.03 eV for predicting no change, but among the metal oxides alone it was hardly better than predicting no change. Barriers for electrons failed the same check (1.6 eV off, no better than no change), and oxynitrides, the interface's own dipole and the other properties are unchecked.", "properties": {"barrier for holes": {"bar": "missed, with an error in a change of 0.63 eV, where 0.5 was allowed and predicting no change gives 1.03", "least_change_taken_as_resolved": "0.65 eV"}}, "failed": {"barrier for electrons": "an error in a change of 1.63 eV, against a bar of 0.50 and 1.60 for predicting no change"}}, "known_limit": "Against 12 measured cases on GaN and SiC, ten of this method's conduction edges were within about 0.8 eV, as often high as low. MgO's was about 3 eV too low, and that of an oxide of Al and Ti 1.5 eV too high. So a change in the barrier for electrons between insulators was no better than predicting none.", "caveats": ["By our own rule, a cell is partly crystallised if its cations' strongest Bragg peak is over half a perfect crystal's. Glassy ones have 0.15 to 0.4 of it, and some lie between.", "The hybrid's gaps of these glasses can miss those of real films by about 2 eV either way. Silica's is 9.9 eV against a measured 8.9 (Afanas'ev and Stesmans, 2000), and MgO's barriers on GaN are 2.3 eV for holes and 0.1 for electrons, against a measured 1.2 and 2.8 (Supardan and colleagues, 2019)."], "quench_ps": 14.1, "partly_crystallised": false, "density_g_cm3": 4.872, "optical_permittivity_zz": 4.377, "gap_ev": {"r2scan": 2.957, "hse06": 4.018, "dielectric_dependent_pbe0": 4.56, "dielectric_dependent_pbe0_with_vibrations": 4.442}, "cations": {"In": {"anions_around": 5.55, "median_bond_angstrom": 2.153}, "Ti": {"anions_around": 5.3, "median_bond_angstrom": 1.921}}, "largest_force_left_ev_angstrom": 0.023, "structure_from_learned_potential": {"lattice_angstrom": [[11.425, 0.0, 0.0], [0.0, 11.425, 0.0], [0.0, 0.0, 11.425]], "sites_fractional": [["O", 0.8345, 0.3592, 0.6899], ["In", 0.3484, 0.9976, 0.202], ["O", 0.1589, 0.7255, 0.9834], ["O", 0.1533, 0.839, 0.771], ["In", 0.9304, 0.4161, 0.0187], ["O", 0.5457, 0.4503, 0.2311], ["In", 0.9237, 0.5469, 0.4842], ["O", 0.8628, 0.6352, 0.6283], ["O", 0.1533, 0.4291, 0.3674], ["Ti", 0.4849, 0.3147, 0.1827], ["O", 0.8684, 0.2475, 0.0107], ["Ti", 0.2059, 0.8699, 0.9218], ["O", 0.4044, 0.4214, 0.742], ["Ti", 0.5538, 0.8121, 0.2869], ["O", 0.4955, 0.1079, 0.5572], ["O", 0.6011, 0.2756, 0.0595], ["O", 0.6977, 0.0271, 0.6867], ["Ti", 0.6443, 0.5594, 0.3158], ["In", 0.3008, 0.7013, 0.1177], ["O", 0.1046, 0.1388, 0.5405], ["O", 0.4112, 0.6878, 0.9636], ["In", 0.8641, 0.0087, 0.7366], ["In", 0.9893, 0.1155, 0.9588], ["O", 0.2128, 0.6546, 0.2901], ["Ti", 0.955, 0.2681, 0.6484], ["O", 0.4115, 0.1187, 0.0816], ["O", 0.8265, 0.8213, 0.0742], ["O", 0.526, 0.9239, 0.1769], ["In", 0.8686, 0.677, 0.1858], ["Ti", 0.1263, 0.3087, 0.4659], ["O", 0.8474, 0.003, 0.9195], ["O", 0.3473, 0.7833, 0.4886], ["Ti", 0.3982, 0.567, 0.8537], ["O", 0.0948, 0.4059, 0.9249], ["O", 0.2844, 0.2369, 0.4584], ["Ti", 0.427, 0.9204, 0.5229], ["O", 0.8024, 0.2823, 0.2468], ["Ti", 0.1101, 0.5106, 0.2351], ["O", 0.9934, 0.6157, 0.8284], ["Ti", 0.2216, 0.3608, 0.0514], ["O", 0.703, 0.6863, 0.8954], ["In", 0.564, 0.0339, 0.0268], ["Ti", 0.6803, 0.3446, 0.6169], ["O", 0.3285, 0.338, 0.1683], ["O", 0.3201, 0.5414, 0.5047], ["O", 0.2188, 0.5268, 0.0954], ["O", 0.8418, 0.0686, 0.3543], ["Ti", 0.1022, 0.5838, 0.9326], ["Ti", 0.558, 0.0759, 0.7053], ["O", 0.8782, 0.156, 0.5643], ["O", 0.9868, 0.156, 0.772], ["O", 0.1339, 0.013, 0.9159], ["O", 0.43, 0.7141, 0.2504], ["In", 0.477, 0.5234, 0.5953], ["O", 0.859, 0.8217, 0.7876], ["O", 0.2766, 0.991, 0.5753], ["O", 0.0567, 0.6796, 0.5222], ["O", 0.1078, 0.353, 0.6314], ["O", 0.9505, 0.3582, 0.4854], ["O", 0.9323, 0.8193, 0.2873], ["O", 0.7857, 0.4585, 0.9172], ["O", 0.0732, 0.3622, 0.1621], ["O", 0.4598, 0.6566, 0.7364], ["In", 0.5103, 0.3117, 0.8631], ["O", 0.032, 0.2197, 0.3489], ["O", 0.2486, 0.1718, 0.7672], ["In", 0.3061, 0.1204, 0.9306], ["Ti", 0.3564, 0.6502, 0.4039], ["In", 0.0061, 0.7483, 0.6876], ["O", 0.6468, 0.4928, 0.6659], ["O", 0.7214, 0.0693, 0.1228], ["O", 0.5135, 0.3506, 0.527], ["O", 0.2392, 0.5486, 0.8375], ["O", 0.501, 0.1229, 0.8635], ["O", 0.4851, 0.9224, 0.6806], ["In", 0.2278, 0.3587, 0.7698], ["Ti", 0.0916, 0.1845, 0.2006], ["In", 0.7944, 0.5668, 0.7732], ["Ti", 0.747, 0.225, 0.113], ["O", 0.996, 0.5744, 0.0791], ["O", 0.1573, 0.2029, 0.041], ["O", 0.5132, 0.4764, 0.9402], ["O", 0.2537, 0.8784, 0.1087], ["O", 0.6828, 0.7213, 0.2706], ["O", 0.6206, 0.9031, 0.9145], ["O", 0.2141, 0.112, 0.2624], ["O", 0.3532, 0.9266, 0.8948], ["O", 0.7568, 0.5197, 0.4071], ["In", 0.9689, 0.0196, 0.469], ["In", 0.4846, 0.8136, 0.8307], ["In", 0.087, 0.7659, 0.3698], ["Ti", 0.8478, 0.2381, 0.3977], ["O", 0.3734, 0.0143, 0.3843], ["O", 0.6129, 0.2483, 0.7223], ["O", 0.1193, 0.9442, 0.3949], ["O", 0.9832, 0.583, 0.3071], ["O", 0.5035, 0.2211, 0.3075], ["O", 0.5533, 0.8775, 0.4305], ["In", 0.8574, 0.9621, 0.1999], ["In", 0.658, 0.5508, 0.0114], ["O", 0.5237, 0.6068, 0.4243], ["O", 0.7201, 0.2842, 0.4712], ["In", 0.1491, 0.0302, 0.7048], ["Ti", 0.4491, 0.2266, 0.4588], ["Ti", 0.2251, 0.0635, 0.4405], ["Ti", 0.7761, 0.8419, 0.9215], ["O", 0.9934, 0.9363, 0.628], ["O", 0.3281, 0.32, 0.9339], ["O", 0.7496, 0.5396, 0.162], ["O", 0.9897, 0.0747, 0.1434]]}, "structure_after_r2scan": {"lattice_angstrom": [[11.471, -0.037, -0.259], [-0.037, 11.392, -0.209], [-0.259, -0.209, 11.417]], "sites_fractional": [["O", 0.837, 0.3559, 0.6886], ["In", 0.3582, 0.0071, 0.2067], ["O", 0.1568, 0.7274, 0.9836], ["O", 0.1573, 0.8334, 0.7686], ["In", 0.9318, 0.414, 0.0108], ["O", 0.5467, 0.4412, 0.24], ["In", 0.9278, 0.5431, 0.4803], ["O", 0.8652, 0.6286, 0.6243], ["O", 0.1429, 0.435, 0.3726], ["Ti", 0.4829, 0.3067, 0.1852], ["O", 0.8686, 0.2461, 0.0114], ["Ti", 0.21, 0.8704, 0.9246], ["O", 0.4017, 0.4188, 0.7432], ["Ti", 0.5561, 0.8158, 0.2887], ["O", 0.4954, 0.1096, 0.5633], ["O", 0.5992, 0.2799, 0.0594], ["O", 0.6986, 0.0319, 0.6869], ["Ti", 0.6422, 0.5613, 0.3169], ["In", 0.3004, 0.7049, 0.1174], ["O", 0.1019, 0.1349, 0.5419], ["O", 0.4047, 0.6963, 0.9597], ["In", 0.8647, 0.0024, 0.7337], ["In", 0.9923, 0.1161, 0.957], ["O", 0.2129, 0.6572, 0.2898], ["Ti", 0.9572, 0.264, 0.6491], ["O", 0.4175, 0.1249, 0.0859], ["O", 0.8267, 0.8184, 0.0715], ["O", 0.5282, 0.9263, 0.1784], ["In", 0.8641, 0.6791, 0.1899], ["Ti", 0.1236, 0.3135, 0.4657], ["O", 0.8507, 0.9999, 0.9185], ["O", 0.3454, 0.7871, 0.485], ["Ti", 0.3948, 0.5691, 0.8522], ["O", 0.0938, 0.4021, 0.9251], ["O", 0.2795, 0.241, 0.4623], ["Ti", 0.4253, 0.9262, 0.5234], ["O", 0.8026, 0.2848, 0.248], ["Ti", 0.1081, 0.5153, 0.2348], ["O", 0.9903, 0.6102, 0.8304], ["Ti", 0.223, 0.3616, 0.0556], ["O", 0.7085, 0.686, 0.8853], ["In", 0.5617, 0.0306, 0.0266], ["Ti", 0.6788, 0.3388, 0.6196], ["O", 0.3276, 0.3398, 0.1771], ["O", 0.3235, 0.5426, 0.4965], ["O", 0.2179, 0.529, 0.0965], ["O", 0.8414, 0.0686, 0.3467], ["Ti", 0.1025, 0.581, 0.9353], ["Ti", 0.5601, 0.0791, 0.7105], ["O", 0.8783, 0.1522, 0.5584], ["O", 0.9844, 0.1533, 0.7714], ["O", 0.1335, 0.0089, 0.9145], ["O", 0.4337, 0.7114, 0.2495], ["In", 0.4761, 0.5184, 0.5958], ["O", 0.8591, 0.8187, 0.7825], ["O", 0.2769, 0.9948, 0.5734], ["O", 0.0595, 0.6775, 0.5254], ["O", 0.1053, 0.353, 0.6341], ["O", 0.9472, 0.354, 0.4842], ["O", 0.9319, 0.8249, 0.292], ["O", 0.7844, 0.4577, 0.9121], ["O", 0.0769, 0.3631, 0.161], ["O", 0.4539, 0.6545, 0.7345], ["In", 0.5111, 0.3143, 0.8703], ["O", 0.0397, 0.2185, 0.3469], ["O", 0.2448, 0.1682, 0.7702], ["In", 0.3069, 0.1222, 0.9334], ["Ti", 0.3627, 0.6514, 0.4016], ["In", 0.0058, 0.7435, 0.6896], ["O", 0.6483, 0.4897, 0.6642], ["O", 0.7227, 0.0731, 0.117], ["O", 0.5109, 0.3448, 0.5275], ["O", 0.2356, 0.5452, 0.8405], ["O", 0.5025, 0.1245, 0.8661], ["O", 0.4847, 0.9248, 0.6818], ["In", 0.2284, 0.3552, 0.7732], ["Ti", 0.0957, 0.1858, 0.1996], ["In", 0.7999, 0.5643, 0.7684], ["Ti", 0.7472, 0.2292, 0.1094], ["O", 0.9966, 0.5739, 0.0825], ["O", 0.1602, 0.2016, 0.0411], ["O", 0.5115, 0.4854, 0.9418], ["O", 0.2638, 0.8839, 0.1053], ["O", 0.6843, 0.726, 0.2785], ["O", 0.6212, 0.9005, 0.9129], ["O", 0.2169, 0.1102, 0.2626], ["O", 0.3545, 0.9333, 0.8952], ["O", 0.7586, 0.518, 0.403], ["In", 0.9649, 0.0115, 0.4649], ["In", 0.4783, 0.8161, 0.826], ["In", 0.0881, 0.7629, 0.3767], ["Ti", 0.8415, 0.2368, 0.3993], ["O", 0.3724, 0.0247, 0.3909], ["O", 0.6132, 0.2524, 0.7305], ["O", 0.1178, 0.9429, 0.3927], ["O", 0.9827, 0.587, 0.3068], ["O", 0.4979, 0.2123, 0.3082], ["O", 0.5504, 0.8834, 0.4327], ["In", 0.8608, 0.9639, 0.192], ["In", 0.6641, 0.5591, 0.0021], ["O", 0.5274, 0.6078, 0.4278], ["O", 0.7149, 0.2787, 0.4707], ["In", 0.1503, 0.0218, 0.7014], ["Ti", 0.4427, 0.2191, 0.4576], ["Ti", 0.2178, 0.0678, 0.4399], ["Ti", 0.7778, 0.8424, 0.9165], ["O", 0.9909, 0.9305, 0.6243], ["O", 0.3297, 0.3214, 0.9404], ["O", 0.742, 0.5439, 0.1615], ["O", 0.9933, 0.074, 0.1397]]}, "run_times": ["r²SCAN and HSE06 on the channel's crystal in our DFT code (4 atoms): 11 s on 16 vCPUs (Intel Xeon).", "melt, quench and vibrations of the glass with PET-MAD, 6 runs (110 atoms): 2,303 to 4,123 s each on 4 vCPUs (AMD EPYC).", "r²SCAN relaxation of the glass in our DFT code, 6 runs (110 atoms): 194 to 642 s each on 16 vCPUs (AMD EPYC).", "levels of the glass in our DFT code, once with HSE06 and twice with dielectric-dependent PBE0, 6 runs (110 atoms): 297 to 494 s each on 16 vCPUs (AMD EPYC).", "melt and quench of the insulator on the channel with PET-MAD, 10 runs (287 atoms): 981 to 1,920 s each on 16 vCPUs (AMD EPYC, Intel Xeon).", "r²SCAN relaxation of the stack in our DFT code, 10 runs (377 atoms): 489 to 1,010 s each on 16 vCPUs (Intel Xeon)."]}